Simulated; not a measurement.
{"subject": "Diffusion of one W adatom at an A step (with a square microfacet) of Au(111)", "series": ["Adatoms at an A step (with a square microfacet) of Au(111), in which the adatom changes", "W adatoms at an A step (with a square microfacet) of metals' close-packed faces, in which the substrate's metal changes"], "substrate": "The cell has Au₈₀ and one adatom, in 11.60 × 11.96 Å at 90°, and is 24.9 Å high. It was cut from the fcc crystal (a = 4.101 Å in r²SCAN+rVV10), with close-packed rows along x, and its lowest 40 atoms are held. The slab is the vicinal (3 2 2) face, whose straight steps have no kinks and lie only four or five rows apart. The clean slab was relaxed in each semilocal method, also from one random shake, which found nothing lower by over 0.02 eV. No other reconstruction was tried, whatever the real face does.", "method": {"r²SCAN+rVV10": "Plane-wave PAW in the DFT code, with a cutoff of 450 eV (the middle of a smooth one), 3 × 3 k-points centred on Γ, Gaussian smearing of 0.15 eV extrapolated to zero, and a dipole correction. Spin is collinear, with a free moment. Each site and saddle is converged to 0.03 eV/Å on DFT's own forces, and each saddle's DFT curvature along its path is negative or nearly zero, unless a doubt says otherwise. Forces had an SCF tolerance of 1e-6 eV an atom, which is looser than the default. Each energy had the default, and the program's search for lower electronic states.", "PBEsol": "Converged in the same way at its own lattice constant (-0.4%), with a cutoff of 420 eV. Its points began at r²SCAN+rVV10's, and it had no search of its own for other sites or paths.", "RPBE": "Converged in the same way at its own lattice constant (+2.4%), with a cutoff of 420 eV. r²SCAN+rVV10's points didn't give its barriers, so it had a search of its own, from those paths.", "search": "The learned potential PET-MAD-S v1.6.0 and then PET-OMat-S v1.0.0, corrected to this case's 47 r²SCAN+rVV10 points, proposed the structures. From 18 unlike places it found 3 sites and traced 5 paths between sites, and 2 exchanges with one surface atom, of which DFT followed the lowest if it came within about 0.6 eV of the hops. Every energy here is DFT's, but which sites a saddle joins, and the stability of each point in other directions, rest on that corrected potential.", "left_out": "The energies have no zero-point or thermal part, and no spin–orbit coupling. The cell is neutral, and the surface has no defects but those named."}, "known_errors": ["Against 5 measured barriers along steps, r²SCAN+rVV10's median error is 35% (0.27 eV), and against 10 measured Ehrlich–Schwoebel barriers it is 0.15 eV (120% of their mean size), with 0.68 eV the worst. PBEsol's are 39% and 136%, and RPBE's 30% and 98%. Always guessing the median measured value would err by 18% and 0.05 eV (44%), so both miss our marks. It was noticed afterwards that one measured descent probably counts from a trap at the step's brink. Counted so, r²SCAN+rVV10's median error falls to 0.10 eV (85%), which still misses. Real steps have kinks, at which descent can be easier. On flat faces, mostly of metals, r²SCAN+rVV10's barriers have a median error of 26% against 87 measurements, which misses our mark of 20%.", "Against 26 measured adsorption energies of metal atoms, nearly all on metals, r²SCAN+rVV10's median error is 26% (0.53 eV; always guessing the measured median gives 15%), and it binds too strongly in 21. That misses our mark of 10%.", "A harder search from other starts, begun on another potential, was made for 7 random cases of this sort (1 slower one had not ended, and may do worse). It changed none of 27 barriers by over 0.03 eV, and 1 more had a value in only one of the searches. Rearranged structures are only met by chance, and it met one over 0.1 eV below the usual search's lowest in none of those cases.", "In 4 random cases at steps, one more layer with a finer k-mesh and more vacuum changed barriers by a mean of 0.02 eV (4% of their mean size) and at most 0.05 eV, and adsorption energies by a mean of 0.01 eV (1% or less of their mean size) and at most 0.01 eV. It changed one case's Ehrlich–Schwoebel barriers by more, from +0.09 to -0.06 eV by a hop, and from -0.07 to -0.16 by exchange. Wider terraces weren't tried. "], "meanings": "An adsorption energy is from the clean slab and the free atom, and is negative where the atom binds. The terrace's hop runs along the step, between the first and second rows behind the edge's own, though here its highest saddle lies between the second and the third in r²SCAN+rVV10, PBEsol and RPBE. A barrier for descending counts from the lowest site at the brink, or from the terrace's if the brink has none. An Ehrlich–Schwoebel barrier is the descent's saddle less that of the terrace's hop. In an exchange the adatom takes the place of an atom of the edge, and pushes it out to the step's foot. Exchange on the terrace and along the foot isn't covered, though on some (100) faces it is the terrace's easier move.", "doubts": ["Some of these results are doubtful; see the notes after them."], "energies_eV": {"barrier for hopping on the terrace": {"r²SCAN+rVV10": 0.12}, "barrier for hopping along the step's foot": {"r²SCAN+rVV10": 0.718, "PBEsol": 0.899}, "barrier for descending by a hop": {"r²SCAN+rVV10": 0.385, "PBEsol": 0.533, "RPBE": 0.398}, "Ehrlich–Schwoebel barrier, by a hop": {"r²SCAN+rVV10": 0.265, "PBEsol": 0.412, "RPBE": 0.274}, "barrier for descending by exchange": {"r²SCAN+rVV10": 0.171, "PBEsol": 0.136}, "Ehrlich–Schwoebel barrier, by exchange": {"r²SCAN+rVV10": 0.052, "PBEsol": 0.015}, "energy at the step's foot, from the terrace": {"r²SCAN+rVV10": -1.337, "PBEsol": -1.531, "RPBE": -1.172}, "adsorption energy at the step's foot": {"r²SCAN+rVV10": -4.396, "PBEsol": -5.111, "RPBE": -3.802}, "adsorption energy in the rearranged structure": {"r²SCAN+rVV10": -6.008}}, "not_found": ["The barrier for hopping along the step's foot isn't given in RPBE, as its search missed or lost a lower route.", "The barrier for descending by exchange isn't given in RPBE. Its saddle lies 0.10 eV above the lowest site, but it begins at another site, and in RPBE the lowest way to there that was traced takes about 0.13 eV."], "agreement_between_methods": ["The barrier for hopping along the step's foot spans 0.181 eV among these 2 methods, or 22% of their mean size.", "The adsorption energy at the step's foot spans 1.309 eV among these 3 methods, or 30% of their mean size.", "Of descent by a hop and descent by exchange, descent by exchange is lower in r²SCAN+rVV10 and PBEsol.", "They agree on the sign of each energy that more than one of them gives."], "sites_and_saddles_in_r²SCAN+rVV10": {"terrace site": {"nearest_neighbours_A": "2 Au at 2.60, 1 Au at 2.80, 1 Au at 2.81", "distance_beyond_the_edge's_row_A": -4.83, "height_over_the_edge's_row_A": 2.03, "most_displaced_atom_of_the_slab": "Au, by 0.30 Å", "adatom's_Bader_charge_e": 0.73, "adatom's_Hirshfeld_moment_muB": 3.47, "cell's_moment_muB": 3.83, "change_in_the_work_function_eV": -0.43, "atoms_around_the_adatom_A": "W 0.00 0.00 0.00; Au 1.67 -0.42 -1.94; Au -1.68 -0.42 -1.94; Au 0.00 -2.59 -1.06; Au 0.00 1.95 -2.03; Au 2.94 2.03 -2.26; Au -2.94 2.03 -2.26; Au 2.96 -2.79 -1.31; Au -2.96 -2.79 -1.31"}, "saddle on the terrace": {"energy_over_the_terrace_site_eV": 0.12, "nearest_neighbours_A": "1 Au at 2.58, 1 Au at 2.61, 1 Au at 2.68", "distance_beyond_the_edge's_row_A": -5.56, "height_over_the_edge's_row_A": 2.01, "most_displaced_atom_of_the_slab": "Au, by 0.35 Å", "adatom's_Bader_charge_e": 0.7, "adatom's_Hirshfeld_moment_muB": 3.58, "cell's_moment_muB": 3.84, "change_in_the_work_function_eV": -0.4, "adatom's_rough_share_of_the_motion_along_the_path": 0.55, "atoms_around_the_adatom_A": "W 0.00 0.00 0.00; Au -1.35 -1.38 -1.71; Au 0.44 1.39 -2.16; Au 1.85 -1.14 -1.57; Au -2.50 1.16 -2.01; Au 0.33 -3.51 -1.11; Au 3.30 1.24 -2.11"}, "saddle of the descent by a hop": {"energy_over_the_terrace_site_eV": 0.385, "nearest_neighbours_A": "2 Au at 2.55", "distance_beyond_the_edge's_row_A": 1.09, "height_over_the_edge's_row_A": 1.71, "most_displaced_atom_of_the_slab": "Au, by 0.28 Å", "adatom's_Bader_charge_e": 0.62, "adatom's_Hirshfeld_moment_muB": 3.92, "cell's_moment_muB": 4.13, "change_in_the_work_function_eV": -0.48, "adatom's_rough_share_of_the_motion_along_the_path": 0.94, "atoms_around_the_adatom_A": "W 0.00 0.00 0.00; Au 1.69 0.65 -1.80; Au -1.70 0.65 -1.80; Au 0.00 3.00 -2.20; Au 1.44 -1.72 -3.51; Au -1.45 -1.72 -3.51"}, "saddle of the descent by exchange": {"energy_over_the_terrace_site_eV": 0.171, "nearest_neighbours_A": "1 Au at 2.58, 1 Au at 2.63, 1 Au at 2.64", "distance_beyond_the_edge's_row_A": -3.04, "height_over_the_edge's_row_A": 2.02, "most_displaced_atom_of_the_slab": "Au, by 0.40 Å", "adatom's_Bader_charge_e": 0.7, "adatom's_Hirshfeld_moment_muB": 3.57, "cell's_moment_muB": 3.91, "change_in_the_work_function_eV": -0.45, "adatom's_rough_share_of_the_motion_along_the_path": 0.42, "atoms_around_the_adatom_A": "W 0.00 0.00 0.00; Au 1.46 -1.28 -1.69; Au -0.34 1.43 -2.19; Au -1.86 -1.01 -1.58; Au 2.59 1.27 -2.13; Au -0.31 -3.38 -1.34; Au -3.22 1.36 -2.19"}, "site at the step's foot": {"energy_over_the_terrace_site_eV": -1.337, "nearest_neighbours_A": "2 Au at 2.63, 2 Au at 2.66, 1 Au at 2.78", "distance_beyond_the_edge's_row_A": 2.28, "height_over_the_edge's_row_A": -0.21, "most_displaced_atom_of_the_slab": "Au, by 0.27 Å", "adatom's_Bader_charge_e": 0.94, "adatom's_Hirshfeld_moment_muB": 2.72, "cell's_moment_muB": 3.04, "change_in_the_work_function_eV": -0.12, "atoms_around_the_adatom_A": "W 0.00 0.00 0.00; Au -1.64 -0.23 -2.04; Au 1.64 -0.23 -2.04; Au 1.50 2.20 -0.11; Au -1.50 2.20 -0.11; Au 0.00 -2.48 -1.25; Au 0.00 2.19 -2.58"}, "saddle along the step's foot": {"energy_over_the_terrace_site_eV": -0.618, "nearest_neighbours_A": "1 Au at 2.57, 1 Au at 2.68, 2 Au at 2.75", "distance_beyond_the_edge's_row_A": 2.99, "height_over_the_edge's_row_A": -0.17, "most_displaced_atom_of_the_slab": "Au, by 0.48 Å", "adatom's_Bader_charge_e": 0.84, "adatom's_Hirshfeld_moment_muB": 3.21, "cell's_moment_muB": 3.52, "change_in_the_work_function_eV": -0.22, "adatom's_rough_share_of_the_motion_along_the_path": 0.65, "atoms_around_the_adatom_A": "W 0.00 0.00 0.00; Au 0.00 0.51 -2.52; Au 0.00 2.67 -0.28; Au -1.44 -1.91 -1.36; Au 1.44 -1.91 -1.36; Au -2.89 0.43 -1.97; Au 2.89 0.43 -1.97; Au -2.87 2.82 -0.38; Au 2.87 2.82 -0.38"}, "rearranged structure": {"energy_over_the_terrace_site_eV": -2.949, "nearest_neighbours_A": "1 Au at 2.62, 1 Au at 2.78, 1 Au at 2.79, 1 Au at 2.80, 1 Au at 2.82, 1 Au at 2.83, 2 Au at 2.84, 1 Au at 2.86, 1 Au at 3.02, 1 Au at 3.04", "distance_beyond_the_edge's_row_A": 2.07, "height_over_the_edge's_row_A": -2.3, "most_displaced_atom_of_the_slab": "Au, by 2.40 Å, with its neighbours 1 W at 2.62, 1 Au at 2.72, 1 Au at 2.77, 1 Au at 2.84 Å", "adatom's_Bader_charge_e": 1.23, "adatom's_Hirshfeld_moment_muB": 1.13, "cell's_moment_muB": 1.45, "change_in_the_work_function_eV": -0.05, "atoms_around_the_adatom_A": "W 0.00 0.00 0.00; Au -1.36 0.05 2.24; Au 2.76 0.02 0.34; Au 1.37 -2.34 0.67; Au -0.05 -2.07 -1.89; Au 1.42 0.32 -2.42; Au 1.41 2.40 -0.52; Au -1.47 0.33 -2.41; Au -1.47 -2.33 0.70; Au -1.47 2.41 -0.49; Au 0.07 2.34 1.92; Au -3.04 -0.04 0.04; Au 2.88 -2.09 -1.91; Au -0.03 2.84 -2.93; Au -2.96 -2.13 -1.94"}}, "clean_surface": {"work_function_eV": {"r²SCAN+rVV10": 5.18, "PBEsol": 5.22, "RPBE": 4.96}}, "free_atom": {"moment_muB": {"r²SCAN+rVV10": 6.0, "PBEsol": 6.0, "RPBE": 6.0}, "note": "Each is that method's lowest state, while the real atom has 4 unpaired electrons (by ASE's table)."}, "notes_on_the_results": {"doubts": ["The search met a structure in which the atom has gone beneath the surface, or displaced or reacted with its atoms, and which is 1.61 eV lower in r²SCAN+rVV10 and 1.70 eV lower in RPBE. So any barriers are those of a metastable adatom, and the barrier to that structure, which wasn't calculated, may be lower.", "In RPBE a path between sites leads down into a rearranged structure, on the corrected potential. It wasn't counted as a hop, so the atom may well sink or react before it hops, and no rates are given."]}, "run_times": ["r²SCAN+rVV10 relaxation of a bulk metal in the DFT code (1 atoms): 8 s on 8 vCPUs (AMD EPYC).", "r²SCAN+rVV10 relaxation of a clean slab (80 atoms): 955 s on 16 vCPUs (Intel Xeon).", "search for sites and paths on the learned potential PET-MAD-S v1.6.0 (81 atoms): 798 s on 8 vCPUs (AMD EPYC).", "r²SCAN+rVV10 single points that steer the search in the DFT code, 16 runs (81 atoms): 192 to 826 s each on 16 vCPUs (AMD EPYC, AMD EPYC 9755, Intel Xeon, Intel Xeon 6975P-C).", "search for sites and paths on the learned potential PET-OMat-S v1.0.0, corrected to the DFT points so far, 27 runs (81 atoms): 273 to 1,275 s each on 8 vCPUs (AMD EPYC, Intel Xeon).", "r²SCAN+rVV10 points that settle a minimum, and its search for lower states, in the DFT code, 3 runs (81 atoms): 856 to 3,526 s each on 16 vCPUs (Intel Xeon, Intel Xeon 6975P-C).", "r²SCAN+rVV10 points that settle a saddle, and its search for lower states, in the DFT code, 4 runs (81 atoms): 832 to 4,768 s each on 16 vCPUs (Intel Xeon, Intel Xeon 6975P-C).", "r²SCAN+rVV10 single point of a clean slab, with the search for lower states, in the DFT code (80 atoms): 1,278 s on 16 vCPUs (Intel Xeon).", "r²SCAN+rVV10 states of a free atom in the DFT code (1 atoms): 31 s on 8 vCPUs (AMD EPYC).", "r²SCAN+rVV10 single points for the adatom's vibrations in the DFT code, 5 runs (81 atoms): 1,091 to 2,687 s each on 16 vCPUs (Intel Xeon).", "PBEsol relaxation of a bulk metal in the DFT code (1 atoms): 7 s on 8 vCPUs (AMD EPYC).", "PBEsol relaxation of a clean slab, 2 runs (80 atoms): 139 to 552 s each on 16 vCPUs (Intel Xeon).", "PBEsol single point of a clean slab, with the search for lower states, in the DFT code (80 atoms): 407 s on 16 vCPUs (AMD EPYC).", "PBEsol states of a free atom in the DFT code (1 atoms): 13 s on 8 vCPUs (AMD EPYC).", "PBEsol points that settle a minimum, and its search for lower states, in the DFT code, 2 runs (81 atoms): 658 to 802 s each on 16 vCPUs (AMD EPYC, Intel Xeon).", "PBEsol points that settle a saddle, and its search for lower states, in the DFT code, 4 runs (81 atoms): 654 to 2,616 s each on 16 vCPUs (AMD EPYC, Intel Xeon).", "RPBE relaxation of a bulk metal in the DFT code (1 atoms): 7 s on 8 vCPUs (AMD EPYC).", "RPBE relaxation of a clean slab, 2 runs (80 atoms): 68 to 495 s each on 16 vCPUs (AMD EPYC, Intel Xeon).", "RPBE single point of a clean slab, with the search for lower states, in the DFT code (80 atoms): 672 s on 16 vCPUs (Intel Xeon).", "RPBE states of a free atom in the DFT code (1 atoms): 13 s on 8 vCPUs (AMD EPYC).", "RPBE points that settle a minimum, and its search for lower states, in the DFT code, 6 runs (81 atoms): 612 to 1,817 s each on 16 vCPUs (Intel Xeon).", "RPBE points that settle a saddle, and its search for lower states, in the DFT code, 12 runs (81 atoms): 387 to 2,767 s each on 16 vCPUs (AMD EPYC, Intel Xeon).", "RPBE single points that steer the search in the DFT code, 9 runs (81 atoms): 80 to 775 s each on 16 vCPUs (AMD EPYC, Intel Xeon).", "RPBE points that settle a minimum, and its search for lower states, in the DFT code, 4 runs (81 atoms): 38 to 123 s each on one H100.", "r²SCAN+rVV10 points that settle a saddle, and its search for lower states, in the DFT code (81 atoms): 58 s on one H100.", "PBEsol points that settle a saddle, and its search for lower states, in the DFT code (81 atoms): 60 s on one H100.", "RPBE points that settle a saddle, and its search for lower states, in the DFT code, 11 runs (81 atoms): 36 to 104 s each on one H100.", "RPBE single points that steer the search in the DFT code, 7 runs (81 atoms): 12 to 21 s each on one H100."]}